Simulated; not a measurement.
{"formula": "Ti5MoZn4", "space_group": "P4/mmm", "property": "magnetic ground state among collinear orders", "method": {"name": "r²SCAN", "program": "dft", "known_error": "On metals with no moment on V to Ni or in an f shell in our tests, it told rightly whether a magnet has a net moment or is an antiferromagnet in 4 of 7, gave moments to 7 of 18 that have no magnetic order, and made weak magnets' moments several times too large. Its competing phases and elements may have used one too. Put on one zero, their energies agreed within 0.13 meV per atom in nine of ten, but about one magnetic run in fifty ended in another state."}, "notes": ["The moments are spins alone, and a site's is that within a sphere whose radius is about 0.4 of its atom's shortest bond.", "A label such as Ti1 counts that element's sites, in the structure's order."], "caution": "Some of these results are doubtful; see the notes after them.", "structure": {"cell": {"a": 3.185, "c": 15.328}, "sites": [["Ti", "1a", 0, 0, 0], ["Ti", "2g", 0, 0, 0.1994], ["Ti", "2g", 0, 0, 0.4042], ["Mo", "1d", 0.5, 0.5, 0.5], ["Zn", "2h", 0.5, 0.5, 0.0992], ["Zn", "2h", 0.5, 0.5, 0.3017]], "relaxed_in": "r²SCAN", "starting_structure": "a calculated one from the Alexandria database"}, "values": {"magnetic_order": "antiferromagnetic", "kind_of_order_is_decided_in_this_method": true, "net_moment_μB_per_formula_unit": 0.0, "site_moments_μB": {"Ti1": [0.65, -0.65], "Ti2": [0.65, -0.65], "Ti3": [0.03, -0.03]}, "list_of_orders": [{"order": "the ground state's order (spins opposed in half of the Ti1–Ti1 pairs at 3.18 Å, half of the Ti2–Ti2 pairs at 3.18 Å and all at 9.18 Å)", "energy_meV_per_magnetic_atom": -6.3}, {"order": "spins opposed in half of the Ti1–Ti1 pairs at 3.18 Å, half of the Ti2–Ti2 pairs at 3.18 Å and none at 9.18 Å", "energy_meV_per_magnetic_atom": -5.7}, {"order": "spins opposed in half of the Ti2–Ti2 pairs at 3.18 Å and all at 9.18 Å (0.5 μB on only 2/3 of the Ti)", "energy_meV_per_magnetic_atom": -1.7}, {"order": "no moments", "energy_meV_per_magnetic_atom": 0}]}, "ground_state": {"method": "r²SCAN", "program": "dft", "energy_above_hull_meV_per_atom": 19}, "notes_on_the_results": {"notes": ["By their coarse meshes of k-points, the list's energies can be several meV off.", "Spins are parallel out to 3.06 Å, and opposed in half of the Ti1–Ti1 pairs at 3.18 Å and in half of the Ti2–Ti2 pairs at 3.18 Å. Only some starts reach its moments, and DFT often gives such a metal moments that the real one lacks, so this one's may not be real.", "This is the lowest state found from 15 collinear starts. The list's distances and energies, per magnetic atom, are from rougher runs with fewer k-points, on the structure relaxed from parallel spins. With the two compared states relaxed and with the full k-points, this state lies 11.2 meV per magnetic atom below the state without moments. The list leaves out further states, from −1.3 up. The atoms that count as magnetic here are 3/5 of the Ti.", "In its magnetic order, a distortion strains the crystal by up to 0.7%, which is averaged out in the structure that is given."]}}